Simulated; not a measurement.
{"title": "On CdF₂(111), one Cd atom takes 1 CH₃COO in exchange for the surface's halide", "sort": "ligand exchange", "process": "A model of a step in thermal atomic layer etching. Materials and reagents are varied systematically, so this pair needn't be a known or workable etch.", "surface": "CdF₂(111). The reacting atom is one of the top Cd atoms, chosen for its low coordination. It starts with 7 F as neighbours, of which no F is terminal.", "notation": "Each energy is that of its equation's right side less the left, so it's negative where energy is released. What isn't in square brackets is a gas.", "series": [{"series": "On fluorides and fluorinated surfaces, a metal atom takes 1 CH₃COO in exchange for the surface's halide", "what_changes": "the surface", "here": "CdF₂(111)"}, {"series": "On the (111) face of a fluorite difluoride, a metal atom takes 1 CH₃COO in exchange for the surface's halide", "what_changes": "the compound", "here": "CdF₂"}, {"series": "On CdF₂(111), one Cd atom takes 1 of an anionic ligand in exchange for the surface's halide", "what_changes": "the ligand", "here": "CH₃COO"}, {"series": "On CdF₂(111), one Cd atom takes one CH₃COO after another", "what_changes": "their number", "here": 1}], "method": {"slab": "The slab was cut from the crystal, at r²SCAN+rVV10's lattice, as a stoichiometric and nonpolar one whose ending the learned potential PET-MAD chose. Both its sides were relaxed in r²SCAN+rVV10 before its lowest atoms were held. For this record DFT relaxed all but the 24 held atoms of the slab's 108 (Cd₃₆F₇₂), in a periodic cell of 13.14 by 13.14 Å at 60° (1.50 nm²) that is 27.5 Å high.", "dft": "Plane-wave PAW DFT in our DFT code, with a cutoff of 570 eV (around which the plane waves fade out), the Γ point alone, Gaussian smearing of 0.02 eV and a dipole correction. Each gas is one molecule in a box, at the same cutoff. Structures were converged on r²SCAN+rVV10's own forces, to 0.03 eV/Å unless a doubt says otherwise, by our optimiser, in which a learned potential only chooses the next point. Each energy is then a single point with a search for lower electronic states, magnetic ones included. The values in HSE06-D3(BJ), rev-vdW-DF2, RPBE and ωB97M-V are such single points on r²SCAN+rVV10's structures, and not those methods' own minima or saddles. RPBE has no dispersion term, so can put a state that dispersion binds, as it does a large adsorbed molecule, far too high.", "search": "Each changed surface was searched with the potential PET-MAD-S 1.6, learned from r²SCAN without spin, with D3(BJ) added, in 144 to 480 relaxations from random starts, short hot dynamics, ligands placed anew and hops of anions. Only forms in which every ligand is whole and bonded to the reacting atom, and no other metal atom has moved by over 1.6 Å, were counted. Those counts include a deeper search, from new starts and with more moves of anions, for the surface without its Cd atom and 2 F. The vacancy was also searched without the limit on moves, which gained 0.1 eV at most. Molecules' shapes and spins were searched with the learned potential OrbMol-v2. DFT relaxed the lowest one or few of each, and its own lowest is given. A lower form may exist.", "crystal": "The bulk crystal is CdF₂ in the space group Fm-3m, relaxed in r²SCAN+rVV10, with a 7×7×7 mesh of k-points."}, "known_errors": ["This sort missed our check against the temperatures at which chlorosilanes and TiCl₄ begin to etch fluoride powders, which tests only an order. Over 17 cases, the energy of an atom's whole removal from one flat face in r²SCAN+rVV10 put 28 of 38 like pairs (74%) in the measured order, where the mark was 75% and chance gives 50%. Those cases rest on seven slabs, and no other ligand or sort of surface was tested.", "A search with twice the effort and another seed led DFT to a form of one of the changed surfaces over 0.1 eV lower in 11 of 46 repeated cases (by up to 1.33 eV). Those repeats were made without any deeper search. On halides, slabs with 1.5 to 2.1 times the atoms changed 12 cases' energies by 0.076 eV on average (2.1% of their mean size), and by at most 0.22. VASP, on the same structures and where it found the same total moments, changed 26 cases' energies by 0.035 eV on average (1.3% of their mean size), and by at most 0.18. A finer k-mesh changed 24 cases' energies by 0.007 eV on average (0.2% of their mean size), and by at most 0.08.", "With two or more ligands on the atom, one search alone can miss a far lower form. ", "Molecules and crystals passed our check of the changes between like cases, against measured or tabulated enthalpies, which include the vibrations that these energies lack. r²SCAN+rVV10's mean errors, with their shares of the enthalpies' mean size, were 0.17 eV (5%) for 19 sublimations of halides, 0.10 eV (9%) for 13 gaseous dimers and adducts, 0.31 eV (33%) for 9 gas reactions that each exchange two to four F for Cl (half of it from InF₃ alone) and 0.33 eV (35%) for 4 reactions that form gaseous acetylacetonates. In the first two groups its values mostly lie above the enthalpies. On r²SCAN+rVV10's structures the four shares were 4, 8, 50 and 52% in HSE06-D3(BJ); 11, 10, 39 and 46% in rev-vdW-DF2; 43, 42, 41 and 53% in RPBE; 4, 5, 35 and 24% in ωB97M-V.", "Energies are electronic ones, extrapolated to no smearing, with no zero-point, thermal or entropy terms and no spin–orbit coupling. They hold for this slab and coverage, and the slab's size wasn't varied for this case.", "These are differences between minima. No barrier was calculated, nor any decomposition of the ligands, and each gas is the one written molecule, though some would condense or form larger ones."], "values": [{"quantity": "energy to take up the last ligand from its acid", "definition": "[the starting surface] + CH₃COOH → [the surface with 1 CH₃COO on its Cd atom and 1 F fewer] + HF", "eV": {"r²SCAN+rVV10": -0.3, "HSE06-D3(BJ)": -0.35, "rev-vdW-DF2": -0.23, "RPBE": 0.21, "ωB97M-V": -0.29}, "agreement": "The 4 methods with dispersion agree on the sign, and span 0.12 eV, or 40% of r²SCAN+rVV10's value. RPBE, without dispersion, has the opposite sign to r²SCAN+rVV10."}, {"quantity": "energy for the atom to leave with its ligands", "definition": "[the surface with 1 CH₃COO on its Cd atom and 1 F fewer] → [the surface without its Cd atom and 2 F] + CdF(CH₃COO)", "eV": {"r²SCAN+rVV10": 4.73, "HSE06-D3(BJ)": 4.24, "rev-vdW-DF2": 3.73, "RPBE": 2.02, "ωB97M-V": 4.66}, "agreement": "The 4 methods with dispersion agree on the sign, and span 1.00 eV, or 21% of r²SCAN+rVV10's value. RPBE, without dispersion, has the same sign as r²SCAN+rVV10."}, {"quantity": "energy for the atom to leave as its plain halide", "definition": "[the starting surface] → [the surface without its Cd atom and 2 F] + CdF₂", "eV": {"r²SCAN+rVV10": 4.79, "HSE06-D3(BJ)": 4.23, "rev-vdW-DF2": 3.79, "RPBE": 2.42, "ωB97M-V": 4.73}, "agreement": "The 4 methods with dispersion agree on the sign, and span 1.00 eV, or 21% of r²SCAN+rVV10's value. RPBE, without dispersion, has the same sign as r²SCAN+rVV10."}, {"quantity": "energy of the whole removal from this site", "definition": "[the starting surface] + CH₃COOH → [the surface without its Cd atom and 2 F] + CdF(CH₃COO) + HF", "eV": {"r²SCAN+rVV10": 4.43, "HSE06-D3(BJ)": 3.88, "rev-vdW-DF2": 3.51, "RPBE": 2.23, "ωB97M-V": 4.37}, "agreement": "The 4 methods with dispersion agree on the sign, and span 0.92 eV, or 21% of r²SCAN+rVV10's value. RPBE, without dispersion, has the same sign as r²SCAN+rVV10."}, {"quantity": "energy of the whole removal from the bulk crystal", "definition": "[one Cd atom's share of the bulk crystal] + CH₃COOH → CdF(CH₃COO) + HF", "eV": {"r²SCAN+rVV10": 2.95, "HSE06-D3(BJ)": 2.61, "rev-vdW-DF2": 2.25, "RPBE": 1.33, "ωB97M-V": 2.85}, "agreement": "The 4 methods with dispersion agree on the sign, and span 0.70 eV, or 24% of r²SCAN+rVV10's value. RPBE, without dispersion, has the same sign as r²SCAN+rVV10."}], "states": {"about": "All of these are r²SCAN+rVV10's, unless a key names another method. An atom's number is its place in the cell, and a bonded neighbour is any atom within about 1.3 times the sum of the covalent radii. A slab's gap and edges are those of the whole thin slab at its k-points, surface states and underside included, so they aren't the material's own. Where a molecule has no bound empty level, its LUMO is a state of its box. The dipole is the whole cell's, and is positive where its positive end is on top. Numbers differ from state to state. Positions are those of the reacting atom, its ligands and their bonded neighbours, or of the atoms around a vacancy, with the vacuum along +z.", "each": [{"state": "the starting surface", "formula": "Cd₃₆F₇₂", "bonded_neighbours_Å": {"Cd30": "F82 2.32, F85 2.32, F83 2.33, F94 2.33, F49 2.33, F80 2.33, F92 2.33"}, "bonds_that_tie_it_to_the_surface_Å": {"Cd30": [2.32, 2.32, 2.33, 2.33, 2.33, 2.33, 2.33]}, "bader_charges_e": {"Cd30": 1.53}, "gap_eV": {"r²SCAN+rVV10": 3.99, "HSE06-D3(BJ)": 5.39}, "band_edges_from_the_vacuum_eV": {"r²SCAN+rVV10": {"highest_filled": -8.62, "lowest_empty": -4.63}, "HSE06-D3(BJ)": {"highest_filled": -9.58, "lowest_empty": -4.19}}, "dipole_e_Å": 0.01, "positions_Å": "Cd30 3.29 5.69 13.00; F49 1.09 5.69 12.21; F80 3.29 5.69 10.67; F82 4.38 3.79 12.22; F83 4.38 7.59 12.22; F85 2.19 7.59 13.78; F92 2.18 3.79 13.78; F94 5.47 5.69 13.78"}, {"state": "the surface with 1 CH₃COO on its Cd atom and 1 F fewer", "formula": "Cd₃₆C₂H₃O₂F₇₁", "bonded_neighbours_Å": {"Cd30": "F49 2.29, F85 2.30, F82 2.31, F80 2.32, F92 2.34, F83 2.35, O108 2.34"}, "bonds_that_tie_it_to_the_surface_Å": {"Cd30": [2.29, 2.3, 2.31, 2.32, 2.34, 2.35]}, "ligands'_bonds_to_metal_atoms_Å": ["CH₃COO: O108–Cd30 2.34, O108–Cd31 2.33, O111–Cd35 2.22"], "rise_from_its_starting_place_Å": 0.0, "bader_charges_e": {"Cd30": 1.51, "O108": -1.27, "O111": -1.22, "sum over the ligands": -0.67}, "gap_eV": {"r²SCAN+rVV10": 2.93, "HSE06-D3(BJ)": 4.26}, "band_edges_from_the_vacuum_eV": {"r²SCAN+rVV10": {"highest_filled": -7.28, "lowest_empty": -4.35}, "HSE06-D3(BJ)": {"highest_filled": -8.18, "lowest_empty": -3.92}}, "dipole_e_Å": 0.21, "positions_Å": "Cd30 3.23 5.73 12.99; Cd31 6.56 7.65 12.99; Cd35 6.65 3.66 13.06; F49 1.08 5.70 12.21; F80 3.27 5.68 10.68; F82 4.44 3.88 12.32; F83 4.36 7.62 12.16; F85 2.16 7.61 13.79; F92 2.18 3.80 13.78; O108 5.20 6.17 14.18; C109 5.61 5.49 15.20; C110 5.30 6.05 16.56; O111 6.22 4.41 15.10; H112 5.71 5.43 17.34; H113 5.71 7.06 16.63; H114 4.22 6.14 16.67"}, {"state": "CH₃COOH", "formula": "C₂H₄O₂", "bonded_neighbours_Å": {"H1": "O2 0.97"}, "bader_charges_e": {"H1": 0.59, "O5": -1.23}}, {"state": "HF", "formula": "HF", "bonded_neighbours_Å": {"H1": "F2 0.92"}, "bader_charges_e": {"H1": 0.72, "F2": -0.72}}, {"state": "the surface without its Cd atom and 2 F", "formula": "Cd₃₅F₇₀", "other_starts_relaxed_by_dft_lie_higher_by_eV": [0.18, 0.27], "bonded_neighbours_Å": {"F79": "Cd29 2.22, Cd6 2.25, Cd28 2.25", "F82": "Cd30 2.22, Cd7 2.22, Cd29 2.38", "F48": "Cd24 2.19, Cd23 2.25, Cd6 2.33", "F81": "Cd34 2.19, Cd32 2.25, Cd28 2.33", "F90": "Cd32 2.18, Cd23 2.18", "Cd23": "F90 2.18, F48 2.25, F88 2.33, F73 2.34, F49 2.37, F78 2.39", "Cd32": "F90 2.18, F81 2.25, F93 2.33, F83 2.34, F80 2.37, F78 2.39", "Cd7": "F82 2.22, F44 2.24, F71 2.24, F86 2.27, F45 2.28, F91 2.31"}, "gap_eV": {"r²SCAN+rVV10": 3.49, "HSE06-D3(BJ)": 4.94}, "dipole_e_Å": 0.08, "positions_Å": "Cd7 3.45 9.62 12.95; Cd23 0.04 3.79 13.03; Cd32 3.27 1.93 13.03; F48 0.89 5.75 12.31; F79 3.29 5.69 10.60; F81 4.53 3.65 12.31; F82 4.47 7.74 12.34; F90 1.91 3.31 14.03"}, {"state": "CdF(CH₃COO)", "formula": "CdC₂H₃O₂F", "bonded_neighbours_Å": {"Cd1": "F2 1.95, O6 2.21, O3 2.22, C4 2.55"}, "bader_charges_e": {"Cd1": 1.31, "F2": -0.69, "O3": -1.21, "O6": -1.22}, "homo_lumo_gap_eV": {"r²SCAN+rVV10": 4.67, "HSE06-D3(BJ)": 5.81}, "positions_Å": "Cd1 8.87 10.82 8.93; F2 9.46 12.51 9.68; O3 8.52 9.53 7.16; C4 8.10 8.61 7.92; C5 7.62 7.32 7.34; O6 8.06 8.78 9.18; H7 6.53 7.29 7.41; H8 7.91 7.23 6.30; H9 8.00 6.49 7.93"}, {"state": "CdF₂", "formula": "CdF₂", "bonded_neighbours_Å": {"Cd1": "F3 1.92, F2 1.92"}, "bader_charges_e": {"Cd1": 1.34, "F3": -0.67}}]}, "run_times": ["r²SCAN+rVV10 relaxation in our DFT code, with the learned potential PET-MAD choosing the steps, 8 runs (105 to 114 atoms): 30 to 62 s each on 16 vCPUs (AMD EPYC).", "r²SCAN+rVV10 single point in our DFT code, with a search for lower electronic states, 8 runs (105 to 114 atoms): 50 to 75 s each on 16 vCPUs (AMD EPYC).", "search for low forms with the learned potential PET-MAD and D3(BJ), 5 runs (105 to 114 atoms): 1,261 to 3,679 s each on 16 vCPUs (AMD EPYC, Intel Xeon).", "search for low forms with the learned potential PET-MAD and D3(BJ) (108 atoms): 2,340 s on 32 vCPUs (AMD EPYC).", "rev-vdW-DF2 single point in our DFT code, with a search for lower electronic states, 4 runs (105 to 114 atoms): 38 to 65 s each on 16 vCPUs (AMD EPYC).", "RPBE single point in our DFT code, with a search for lower electronic states, 4 runs (105 to 114 atoms): 29 to 40 s each on 16 vCPUs (AMD EPYC).", "HSE06-D3(BJ) single point in our DFT code, with a search for lower electronic states, 3 runs (105 to 108 atoms): 15 to 16 s each on one H200.", "ωB97M-V single point in our DFT code, with a search for lower electronic states, 4 runs (105 to 114 atoms): 32 to 44 s each on one H200.", "HSE06-D3(BJ) single point in our DFT code, with a search for lower electronic states (114 atoms): 20 s on one H100.", "search for a molecule's low forms with the learned potential OrbMol-v2, 4 runs (2 to 9 atoms): 14 to 20 s each on 8 vCPUs (AMD EPYC, Intel Xeon).", "r²SCAN+rVV10 relaxation of a molecule in our DFT code, with the learned potential OrbMol-v2 choosing the steps, 4 runs (2 to 9 atoms): 12 to 23 s each on 16 vCPUs (AMD EPYC).", "r²SCAN+rVV10 single point of a molecule in our DFT code, with a search for lower electronic states, 4 runs (2 to 9 atoms): 32 to 57 s each on 8 vCPUs (AMD EPYC).", "rev-vdW-DF2 single point of a molecule in our DFT code, with a search for lower electronic states, 4 runs (2 to 9 atoms): 18 to 33 s each on 8 vCPUs (AMD EPYC).", "RPBE single point of a molecule in our DFT code, with a search for lower electronic states, 4 runs (2 to 9 atoms): 9 to 22 s each on 8 vCPUs (AMD EPYC).", "HSE06-D3(BJ) single point of a molecule in our DFT code, with a search for lower electronic states, 3 runs (2 to 8 atoms): 19 to 28 s each on 8 vCPUs (AMD EPYC).", "ωB97M-V single point of a molecule in our DFT code, with a search for lower electronic states, 3 runs (2 to 8 atoms): 61 to 117 s each on 8 vCPUs (AMD EPYC).", "HSE06-D3(BJ) single point of a molecule in our DFT code, with a search for lower electronic states (9 atoms): 16 s on one H200.", "ωB97M-V single point of a molecule in our DFT code, with a search for lower electronic states (9 atoms): 23 s on one H200.", "r²SCAN+rVV10 single point of the bulk crystal in our DFT code, with a search for lower electronic states (3 atoms): 3 s on 16 vCPUs (AMD EPYC).", "rev-vdW-DF2 single point of the bulk crystal in our DFT code, with a search for lower electronic states (3 atoms): 5 s on 16 vCPUs (AMD EPYC).", "RPBE single point of the bulk crystal in our DFT code, with a search for lower electronic states (3 atoms): 4 s on 16 vCPUs (AMD EPYC).", "HSE06-D3(BJ) single point of the bulk crystal in our DFT code, with a search for lower electronic states (3 atoms): 40 s on 16 vCPUs (AMD EPYC).", "ωB97M-V single point of the bulk crystal in our DFT code, with a search for lower electronic states (3 atoms): 17 s on one H200."]}